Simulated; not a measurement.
{"formula": "Mn2O3F", "space_group": "Amm2", "property": "altermagnetism and spin splitting", "method": {"name": "r²SCAN+U (U = 1.7 eV on Mn)", "program": "dft", "known_error": "Its classing of a given order agreed with a second analysis for all 137 antiferromagnets in our tests, so it is as sure as the calculated order and structure."}, "notes": ["These values belong to the calculated collinear order, which may well not be the real one, and another order would have others.", "The remaining notes are on the crystal's structure and ground state.", "In our tests on oxides, the gap in r²SCAN with a U missed measured ones by 0.5 eV on average, and was about as often too wide as too narrow.", "r²SCAN+U can choose the wrong magnetic order, or give one to a crystal that really has none."], "structure": {"cell": {"a": 2.887, "b": 6.184, "c": 6.99}, "sites": [["Mn", "2a", 0, 0, 0], ["Mn", "2b", 0.5, 0, 0.4695], ["O", "2a", 0, 0, 0.3043], ["O", "4e", 0.5, 0.1989, 0.9854], ["F", "2a", 0, 0, 0.6619]], "relaxed_in": "r²SCAN+U (U = 1.7 eV on Mn)", "starting_structure": "a calculated one from the Materials Project"}, "values": {"is_altermagnet": false, "largest_spin_moment_within_a_sphere_μB": 3.23}, "ground_state": {"method": "r²SCAN+U", "program": "dft", "energy_above_hull_meV_per_atom": 34, "magnetic_order": "antiferromagnetic"}, "notes_on_the_results": {"notes": ["In the calculated order, spins are parallel out to 2.89 Å, and opposed in all of the Mn1–Mn2 pairs at 3.42 Å and in none at 3.59 Å. An element's sites are numbered as they come in the structure. The real crystal's pattern can be another.", "It isn't an altermagnet, since a translation takes one spin's atoms to the other's, which makes the two spins' bands the same at every k-point. None of the orders that were searched is one."]}}